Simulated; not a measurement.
{"formula": "SrSn2GeBr8", "space_group": "P2/m", "property": "band gap", "method": {"name": "HSE06, without phonons or spin–orbit coupling, but for the values that name the coupling", "program": "dft", "known_error": "In our tests on 31 oxides and halides of Zn, Cd, Ga, In, Ge, Sn or Sb, HSE06's gap was nearly always narrower than the measured one, by 0.55 eV on average."}, "notes": ["HSE06's band edges were sought on its k-mesh, at points where the ground state's bands lie at or near their edges, and where its own levels pointed to a narrower gap. So a place that symmetry doesn't fix is usually taken from those bands, and is only rough.", "The change that spin–orbit coupling makes to the gap is from HSE06 made self-consistent with it.", "Coordinates of k are in the reciprocal axes of the conventional cell."], "values": {"band_gap_eV": 2.47, "gap_type": "indirect", "valence_top_at": "zone-boundary point k = (0, 0.5, 0)", "conduction_bottom_at": "near k = (0.19, 0, −0.04)", "least_direct_gap_eV": 2.95, "least_direct_gap_at": "near k = (0.1, 0.48, −0.15)", "band_gap_with_spin_orbit_eV": 2.38, "least_direct_gap_with_spin_orbit_eV": 2.89}, "structure": {"cell": {"a": 6.656, "b": 8.673, "c": 7.002, "beta": 90.33}, "sites": [["Sr", "1a", 0, 0, 0], ["Sn", "2l", 0.5, 0.2596, 0.5], ["Ge", "1b", 0, 0.5, 0], ["Br", "2m", 0.2526, 0, 0.6421], ["Br", "2n", 0.2351, 0.5, 0.6673], ["Br", "4o", 0.2474, 0.2683, 0.1495]], "relaxed_in": "r²SCAN+rVV10", "starting_structure": "a calculated one from the Alexandria database"}, "ground_state": {"method": "r²SCAN+rVV10", "program": "dft", "energy_above_hull_meV_per_atom": 57, "band_gap_eV": 2.06, "band_gap_with_spin_orbit_eV": 1.98, "magnetic_order": "none"}, "run_times": {"this_property": ["HSE06 single point with band energies, 2 runs (12 atoms): 18 s (12 k-points, bands at 4 k-points) and 33 s (36 k-points, bands at 10 k-points) on 16 vCPUs (Intel Xeon).", "HSE06+SOC single point with band energies (12 atoms, 12 k-points, bands at 4 k-points): 2.2 min on 16 vCPUs (Intel Xeon).", "Together these used 49 vCPU-minutes."]}}